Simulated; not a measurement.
{"formula": "Mg(HSeO3)2", "space_group": "P2_1/c", "property": "phonon spectrum", "method": {"name": "harmonic phonons by finite displacements in r²SCAN", "program": "The DFT code for the forces and phonopy 4.13 for the interpolation, with our own scripts for the force constants and sums", "known_error": "In our tests of r²SCAN on insulators without moments, the highest optical frequency at Γ, without any longitudinal shift, was typically 1.3% from the measured one (91 crystals) and the entropy at 298 K 1.2% (62), with nine in ten within about 6 and 4%, but one soft polar mode was 30% too low."}, "notes": ["The force constants are from frozen waves at 8 distinct wavevectors, on a superlattice that is at least 10 Å across.", "The LO–TO splitting is from Born charges and ε∞ found by perturbation theory with r²SCAN.", "The optical frequencies at Γ are without the shift of the longitudinal modes.", "The sums over the modes are given whether or not the crystal survives to each temperature, and leave out anharmonicity and thermal expansion.", "An instability between the calculated wavevectors could be missed, as could a weak one to a uniform strain.", "The Debye temperature is that of a Debye spectrum with the same mean frequency, and can lie far from the usual one, which rests on the sound waves.", "The dispersion's lines are in the reciprocal axes of the conventional cell, and run from Γ up to the wave that doubles the primitive cell. A point with * is interpolated, which is least sure for the lowest branches, and can make a real mode imaginary. At ζ = 0 the longitudinal modes have their shift for that direction.", "Wavevectors q are in the reciprocal axes of the conventional cell.", "The remaining notes are on the crystal's structure and ground state.", "The gap in r²SCAN is typically 20 to 30% too narrow, by our tests."], "values": {"has_imaginary_modes": false, "highest_frequency_cm-1": 3043, "optical_frequencies_at_gamma_cm-1": [76, 77, 80, 88, 103, 109, 120, 124, 126, 139, 152, 160, 163, 165, 169, 227, 229, 256, 258, 266, 272, 273, 279, 298, 309, 318, 326, 345, 350, 378, 386, 415, 418, 431, 437, 475, 481, 494, 500, 575, 586, 587, 597, 745, 754, 772, 774, 857, 858, 868, 870, 872, 889, 894, 922, 1247, 1247, 1291, 1294, 2862, 2863, 2911, 2946], "highest_longitudinal_frequency_at_gamma_cm-1": 3043, "frequencies_at_zone_boundary_cm-1": {"q = (0, 1/2, 0)": [54, 54, 73, 73, 90, 90, 97, 97, 110, 110, 133, 133, 141, 141, 165, 165, 192, 192, 223, 223, 246, 246, 276, 276, 292, 292, 302, 302, 319, 319, 379, 379, 386, 386, 406, 406, 413, 413, 483, 483, 508, 508, 583, 583, 601, 601, 753, 753, 765, 765, 855, 855, 872, 872, 887, 887, 905, 905, 1248, 1248, 1294, 1294, 2871, 2871, 2984, 2984], "q = (0, 0, 1/2)": [55, 55, 60, 60, 78, 78, 84, 84, 107, 107, 121, 121, 152, 152, 162, 162, 171, 171, 223, 223, 244, 244, 270, 270, 286, 286, 308, 308, 345, 345, 350, 350, 379, 379, 410, 410, 439, 439, 485, 485, 501, 501, 580, 580, 596, 596, 755, 755, 786, 786, 857, 857, 871, 871, 883, 883, 936, 936, 1248, 1248, 1293, 1293, 2863, 2863, 2950, 2950], "q = (1/2, 0, 0)": [56, 63, 72, 83, 91, 98, 100, 103, 108, 123, 128, 134, 135, 144, 161, 175, 193, 201, 201, 213, 215, 239, 271, 276, 280, 289, 294, 301, 353, 362, 371, 373, 393, 405, 412, 412, 425, 427, 464, 469, 496, 507, 580, 594, 606, 638, 748, 750, 750, 794, 864, 866, 870, 884, 887, 887, 888, 897, 1268, 1271, 1275, 1278, 2866, 2867, 2912, 2916], "q = (0, 1/2, 1/2)": [60, 60, 73, 73, 74, 74, 98, 98, 115, 115, 133, 133, 154, 154, 157, 157, 196, 196, 228, 228, 243, 243, 273, 273, 291, 291, 302, 302, 318, 318, 362, 362, 400, 400, 404, 404, 416, 416, 480, 480, 510, 510, 586, 586, 599, 599, 759, 759, 761, 761, 855, 855, 871, 871, 887, 887, 906, 906, 1249, 1249, 1294, 1294, 2871, 2871, 2981, 2981], "q = (1/2, 1/2, 0)": [63, 63, 84, 84, 93, 93, 110, 110, 119, 119, 137, 137, 155, 155, 165, 165, 222, 222, 224, 224, 236, 236, 256, 256, 288, 288, 302, 302, 321, 321, 375, 375, 393, 393, 399, 399, 429, 429, 485, 485, 491, 491, 591, 591, 612, 612, 753, 753, 767, 767, 863, 863, 872, 872, 882, 882, 896, 896, 1273, 1273, 1275, 1275, 2878, 2878, 2946, 2946], "q = (1/2, 1/2, 1/2)": [67, 67, 83, 83, 101, 101, 114, 114, 119, 119, 139, 139, 147, 147, 174, 174, 195, 195, 232, 232, 233, 233, 262, 262, 284, 284, 305, 305, 336, 336, 365, 365, 384, 384, 416, 416, 429, 429, 472, 472, 495, 495, 602, 602, 603, 603, 757, 757, 763, 763, 865, 865, 869, 869, 889, 889, 889, 889, 1273, 1273, 1275, 1275, 2879, 2879, 2947, 2947], "q = (1/2, 0, 1/2)": [70, 70, 76, 76, 89, 89, 106, 106, 113, 113, 128, 128, 143, 143, 173, 173, 185, 185, 207, 207, 241, 241, 274, 274, 282, 282, 307, 307, 321, 321, 393, 393, 398, 398, 413, 413, 421, 421, 474, 474, 494, 494, 589, 589, 623, 623, 749, 749, 776, 776, 865, 865, 872, 872, 886, 886, 894, 894, 1270, 1270, 1277, 1277, 2867, 2867, 2913, 2913]}, "dispersion_cm-1": {"(ζ, 0, 0)": {"ζ = 0": [0, 0, 0, 76, 77, 80, 88, 103, 109, 120, 124, 127, 139, 152, 160, 163, 166, 169, 227, 229, 256, 258, 266, 273, 279, 280, 298, 318, 326, 345, 350, 363, 378, 386, 418, 418, 437, 452, 475, 481, 494, 505, 575, 586, 597, 647, 745, 755, 772, 774, 857, 858, 868, 870, 872, 894, 909, 922, 1247, 1255, 1291, 1294, 2862, 2863, 2924, 2946], "ζ = 1/4*": [36, 46, 77, 81, 83, 91, 91, 97, 110, 112, 119, 130, 147, 152, 158, 166, 171, 180, 221, 224, 239, 244, 266, 268, 290, 290, 295, 309, 328, 352, 369, 379, 380, 386, 412, 418, 425, 441, 473, 480, 498, 501, 584, 589, 595, 643, 745, 754, 757, 787, 860, 862, 869, 872, 877, 889, 906, 915, 1256, 1259, 1286, 1289, 2863, 2865, 2921, 2930], "ζ = 1/2": [56, 63, 72, 83, 91, 98, 100, 103, 108, 123, 128, 134, 135, 144, 161, 175, 193, 201, 201, 213, 215, 239, 271, 276, 280, 289, 294, 301, 353, 362, 371, 373, 393, 405, 412, 412, 425, 427, 464, 469, 496, 507, 580, 594, 606, 638, 748, 750, 750, 794, 864, 866, 870, 884, 887, 887, 888, 897, 1268, 1271, 1275, 1278, 2866, 2867, 2912, 2916]}, "(0, ζ, 0)": {"ζ = 0": [0, 0, 0, 76, 77, 82, 88, 103, 109, 120, 125, 126, 139, 152, 160, 164, 165, 169, 227, 229, 258, 261, 266, 272, 273, 292, 309, 312, 318, 329, 345, 350, 378, 386, 415, 418, 431, 438, 475, 481, 500, 538, 575, 586, 587, 599, 745, 754, 773, 774, 857, 858, 868, 872, 887, 889, 908, 922, 1247, 1247, 1291, 1294, 2862, 2863, 2911, 3043], "ζ = 1/4*": [35, 51, 53, 64, 71, 88, 94, 96, 115, 115, 132, 137, 145, 147, 159, 166, 169, 184, 216, 230, 251, 253, 271, 278, 286, 288, 307, 308, 317, 322, 360, 364, 382, 383, 415, 416, 421, 425, 477, 487, 497, 527, 579, 586, 592, 601, 748, 755, 768, 770, 855, 857, 868, 875, 885, 890, 905, 914, 1248, 1248, 1292, 1294, 2867, 2867, 2937, 3025], "ζ = 1/2": [54, 54, 73, 73, 90, 90, 97, 97, 110, 110, 133, 133, 141, 141, 165, 165, 192, 192, 223, 223, 246, 246, 276, 276, 292, 292, 302, 302, 319, 319, 379, 379, 386, 386, 406, 406, 413, 413, 483, 483, 508, 508, 583, 583, 601, 601, 753, 753, 765, 765, 855, 855, 872, 872, 887, 887, 905, 905, 1248, 1248, 1294, 1294, 2871, 2871, 2984, 2984]}, "(0, 0, ζ)": {"ζ = 0": [0, 0, 0, 76, 77, 80, 88, 103, 109, 120, 124, 129, 139, 152, 160, 163, 165, 169, 227, 229, 256, 258, 266, 273, 273, 279, 298, 313, 326, 345, 350, 353, 378, 386, 418, 418, 437, 443, 475, 481, 494, 513, 575, 586, 595, 597, 745, 772, 774, 790, 857, 858, 870, 872, 877, 894, 922, 946, 1247, 1250, 1291, 1294, 2862, 2863, 2946, 2953], "ζ = 1/4*": [30, 32, 41, 72, 75, 80, 87, 100, 102, 117, 118, 133, 143, 151, 156, 163, 168, 174, 225, 227, 245, 251, 268, 272, 279, 285, 304, 311, 331, 346, 350, 353, 377, 384, 414, 415, 437, 442, 479, 486, 493, 509, 577, 584, 595, 597, 748, 764, 780, 789, 857, 857, 871, 871, 878, 890, 927, 943, 1248, 1249, 1292, 1294, 2862, 2863, 2948, 2952], "ζ = 1/2": [55, 55, 60, 60, 78, 78, 84, 84, 107, 107, 121, 121, 152, 152, 162, 162, 171, 171, 223, 223, 244, 244, 270, 270, 286, 286, 308, 308, 345, 345, 350, 350, 379, 379, 410, 410, 439, 439, 485, 485, 501, 501, 580, 580, 596, 596, 755, 755, 786, 786, 857, 857, 871, 871, 883, 883, 936, 936, 1248, 1248, 1293, 1293, 2863, 2863, 2950, 2950]}}, "density_of_states": {"bin_width_cm-1": 200, "percent_of_modes": [27, 25, 16, 8, 12, 0, 6, 0, 0, 0, 0, 0, 0, 0, 6, 0]}, "mean_frequency_cm-1": 603, "mean_frequency_by_element_cm-1": {"Mg": 314, "H": 1596, "Se": 247, "O": 439}, "debye_temperature_of_the_mean_frequency_K": 1157, "widest_gap_cm-1": 1568, "branch_groups": [{"branches": 38, "range_cm-1": [0, 452], "kinetic_energy_percent": {"O": 59, "Se": 25, "Mg": 15}}, {"branches": 4, "range_cm-1": [464, 538], "kinetic_energy_percent": {"O": 73, "Se": 13, "Mg": 10}}, {"branches": 4, "range_cm-1": [575, 649], "kinetic_energy_percent": {"O": 79, "Se": 17}}, {"branches": 4, "range_cm-1": [744, 798], "kinetic_energy_percent": {"O": 72, "Se": 16, "H": 12}}, {"branches": 8, "range_cm-1": [854, 946], "kinetic_energy_percent": {"O": 51, "H": 41}}, {"branches": 4, "range_cm-1": [1247, 1294], "kinetic_energy_percent": {"H": 93}}, {"branches": 2, "range_cm-1": [2862, 2879], "kinetic_energy_percent": {"H": 93}}, {"branches": 2, "range_cm-1": [2909, 3043], "kinetic_energy_percent": {"H": 93}}], "zero_point_energy_meV_per_atom": 112.1, "vibrational_free_energy_meV_per_atom": {"50 K": 112, "100 K": 110, "200 K": 101, "298 K": 86, "600 K": 9, "1000 K": -142}, "vibrational_entropy_J_per_K_mol_atoms": {"50 K": 1.6, "100 K": 5.1, "200 K": 11.9, "298 K": 17.6, "600 K": 30.5, "1000 K": 41.6}, "isochoric_heat_capacity_J_per_K_mol_atoms": {"50 K": 3.2, "100 K": 7.2, "200 K": 12.7, "298 K": 16.0, "600 K": 20.6, "1000 K": 22.7}, "isochoric_specific_heat_at_298_K_J_per_g_K": 0.627, "mean_on_site_force_constant_N_per_m": {"Mg": 159, "H": 201, "Se": 564, "O": 290}, "rms_displacement_along_one_axis_at_298_K_Å": {"Mg": 0.099, "H": 0.155, "Se": 0.102, "O": 0.124}, "rms_displacement_along_one_axis_at_0_K_Å": {"Mg": 0.053, "H": 0.125, "Se": 0.042, "O": 0.065}, "rms_displacement_by_axis_at_298_K_Å": {"Mg": {"a": 0.088, "b": 0.109, "c": 0.098}, "H": {"a": 0.147, "b": 0.146, "c": 0.169}, "Se": {"a": 0.099, "b": 0.108, "c": 0.1}, "O": {"a": 0.119, "b": 0.129, "c": 0.124}}}, "structure": {"cell": {"a": 5.575, "b": 5.26, "c": 10.551, "beta": 120.91}, "sites": [["Mg", "2a", 0, 0, 0], ["H", "4e", 0.2965, 0.0394, 0.5273], ["Se", "4e", 0.3226, 0.6825, 0.3349], ["O", "4e", 0.1747, 0.5751, 0.7203], ["O", "4e", 0.2572, 0.7474, 0.4714], ["O", "4e", 0.314, 0.2166, 0.5675]], "relaxed_in": "r²SCAN", "starting_structure": "a measured one from the Crystallography Open Database"}, "ground_state": {"method": "r²SCAN", "program": "dft", "energy_above_hull_meV_per_atom": 0, "magnetic_order": "none"}, "notes_on_the_results": {"notes": ["The zone's boundary is listed only where a wave doubles the cell. The softest mode there has 56% of its kinetic energy on Se and 37% on O, and moves the atoms mostly along a."]}, "run_times": {"this_property": ["r²SCAN single point (22 atoms, 64 k-points): 20 s on 4 vCPUs (AMD EPYC).", "r²SCAN single point, 158 runs: from 8 s (22 atoms, 64 k-points) to 25 s (44 atoms, 32 k-points) on 16 vCPUs (AMD EPYC), summing to 44 min.", "r²SCAN DFPT permittivity and Born charges with their ground state (22 atoms, 36 k-points, further k-points of its own for the field's response): 12 s on 16 vCPUs (AMD EPYC).", "phonopy, phonon spectrum and thermal properties from given force constants (22 atoms): 7 s on 4 vCPUs (AMD EPYC).", "phonopy, phonon density of states from given force constants (22 atoms): 3 s on 4 vCPUs (AMD EPYC).", "phonopy, phonon dispersion from given force constants (22 atoms): 2 s on 4 vCPUs (AMD EPYC).", "Together these used 12 vCPU-hours."]}}